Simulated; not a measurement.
{"formula": "CaYAgTe3", "space_group": "Pnma", "property": "lattice thermal conductivity", "of": {"temperature_K": 600}, "method": {"name": "the phonons' Boltzmann equation with three-phonon, four-phonon and isotope scattering, and wave-like tunnelling between branches, on forces from r²SCAN+rVV10", "program": "The DFT code, phono3py 4.13 and FourPhonon 1.3, with our own scripts for the force constants", "known_error": "In our tests near 300 K, some in PBEsol, crystals that were too anharmonic for this method or had imaginary modes came out at 0.3 to 4 times the measured value."}, "notes": ["The crystal is taken as perfectly ordered, and any mixing of its elements on one kind of site, as in a solid solution, would usually lower the conductivity, and greatly if their masses differ widely.", "An element's sites are numbered in the order in which the structure lists them.", "Wavevectors q are in the reciprocal axes of the conventional cell.", "The values leave out spin–orbit coupling.", "The remaining notes are on the crystal's structure and ground state.", "r²SCAN+rVV10 puts Cu's and Ag's filled d levels too high, so such a compound's gap is typically 0.6 to 1.1 eV too narrow, and can close.", "With spin–orbit coupling a gap in r²SCAN+rVV10 is usually too narrow, so it needn't be nearer the real one than the gap without."], "caution": "Some of these results are doubtful; see the notes after them.", "structure": {"cell": {"a": 14.267, "b": 4.287, "c": 11.607}, "sites": [["Ag", "4c", 0.0043, 0.25, 0.0838], ["Ca", "4c", 0.2826, 0.25, 0.554], ["Y", "4c", 0.4919, 0.25, 0.826], ["Te", "4c", 0.1257, 0.25, 0.8797], ["Te", "4c", 0.1482, 0.25, 0.2485], ["Te", "4c", 0.3848, 0.25, 0.0592]], "relaxed_in": "r²SCAN+rVV10", "starting_structure": "a calculated one from the Open Quantum Materials Database"}, "values": {"conductivity_W_per_m_K": null}, "ground_state": {"method": "r²SCAN+rVV10", "program": "dft", "energy_above_hull_meV_per_atom": 1, "magnetic_order": "none"}, "notes_on_the_results": {"notes": ["The conductivity isn't settled, since in displacements as large as thermal motion's at 600 K the cubic forces are 31.3% of the harmonic ones, and we trust force constants of the lattice at rest only up to 30%. The fitted force constants give no imaginary phonon.", "Its phonons' widths are on average 8.1% of their frequencies, where we trust this perturbation theory only up to 8%. The solution itself came to 0.73 W/(m K), as a mean over directions. That and the figures below may be far off, and count as no values. In our tests, crystals that were too anharmonic mostly came out at 0.4 to 0.9 times their measured conductivities, but CuI at 4 times. The force constants were fitted to the forces in 58 randomly displaced supercells, with Born charges found by perturbation theory with r²SCAN.", "By direction, the solution came to 0.57 W/(m K) along a, 0.97 along b and 0.66 along c.", "The heat capacity is 1.39 MJ/(m³ K). In displacements as large as classical thermal motion's, the cubic forces are 31% of the harmonic ones. The strongest bonds set that figure, which says little of a loosely held atom. Over all the modes, most of which carry little heat, the phonons' widths are on average 8.1% of their frequencies. Four-phonon collisions make 13% of the scattering of those that carry the heat.", "Half of the heat is carried by phonons below 24 cm⁻¹, and nine tenths below 93, in a spectrum that reaches 202. Half is carried by free paths of over 20 nm, in modes that hold 0.46% of the heat capacity. Half is carried by phonons that are faster than 1.7 km/s, and half by those that live longer than 9.6 ps. These medians follow whichever modes still carry the heat, so more scattering can raise them.", "By frequency, in steps of 20 cm⁻¹ from zero, the shares of the heat are 37, 40, 8, 3, 3, 3 and 1%, with 4% above 140. By branch, counted from the lowest at each wavevector, the first 6 carry 23, 18, 20, 12, 4 and 2%, and the other 66 together 21%.", "These are the 8 modes with the largest shares of the heat on this mesh of 325 wavevectors, each with its number of equivalent wavevectors, its frequency, speed and lifetime, and their joint share: branch 3 at q = (1/5, 0, 0), ×2, 15 cm⁻¹, 3.2 km/s, 55 ps, 5.5%; branch 3 at q = (0, 0, 1/5), ×2, 18 cm⁻¹, 3.1 km/s, 32 ps, 4.0%; branch 1 at q = (1/5, 0, 1/5), ×4, 13 cm⁻¹, 1.8 km/s, 60 ps, 3.9%; branch 4 at q = (0, 1/13, 0), ×2, 23 cm⁻¹, 3.5 km/s, 20 ps, 3.5%; branch 3 at q = (1/5, 0, 1/5), ×4, 22 cm⁻¹, 2.7 km/s, 19 ps, 2.9%; branch 2 at q = (1/5, 1/13, 0), ×4, 16 cm⁻¹, 1.9 km/s, 34 ps, 2.8%; branch 2 at q = (1/5, 1/13, 1/5), ×8, 18 cm⁻¹, 1.9 km/s, 18 ps, 2.4%; branch 2 at q = (0, 1/13, 1/5), ×4, 16 cm⁻¹, 1.9 km/s, 28 ps, 2.2%. The modes nearest Γ also stand for the longer waves that the mesh misses, so their shares, and those of the lowest frequencies, depend on the mesh.", "It would be 11% higher without four-phonon scattering, the same with one isotope of each element, and the same by relaxation times, which treat every collision as resisting the flow. Tunnelling between modes gives 27% of it, or 0.20 W/(m K), which is left out of the shares of the heat above. Our own correction for the longest sound waves, which phono3py's mesh samples poorly, gives 12% of the conductivity. In grains of 100 nm, whose walls scatter every phonon, it is 0.60 W/(m K), or 82% as much. That includes 0.20 W/(m K) of tunnelling, which was calculated again with the walls' scattering added to the modes' widths. Of the heat in those grains, tunnelling aside, half is carried below 28 cm⁻¹ and nine tenths below 105, and the lowest three branches carry 53%. With tunnelling, the conductivity within such a grain is 0.42 W/(m K) along a, 0.86 along b and 0.52 along c. Tunnelling isn't calculated again for the mean values without four-phonon scattering and with one isotope of each element, but is held at 0.20 W/(m K).", "By the fitted force constants, the lowest optical mode at Γ is 17 cm⁻¹, moving the atoms mostly along c, with 59% of its kinetic energy on Te (22% on Te1 and 21% on Te2), 20% on Ag and 14% on Y; and the lowest mode of the waves that double the cell, at q = (1/2, 0, 0), is 13 cm⁻¹, moving the atoms mostly along c, with 60% of its kinetic energy on Te (21% on Te1 and 21% on Te2), 19% on Ag and 14% on Y. Under 40 cm⁻¹ the fit can be off by tens of cm⁻¹, and can hide a weak instability. A mode can be low because its atoms are heavy, so these shares needn't show which atom is held most loosely.", "At 600 K its phonons are strongly damped. Heat then also shifts their frequencies, which is left out, and can change the value by a third or more.", "A separate calculation of its harmonic spectrum, by frozen waves, found no imaginary mode at its own wavevectors.", "The remaining notes are on the crystal's structure and ground state.", "The ground state's band edges weren't searched for again with spin–orbit coupling, so its gap with that may be too wide."]}, "run_times": {"this_property": ["Drawing of randomly displaced supercells: 2 s on 4 vCPUs (Intel Xeon).", "r²SCAN+rVV10 single point, 62 runs: from 21 s (96 atoms, 2 k-points) to 3.8 min (120 atoms, 4 k-points) on 16 vCPUs (Intel Xeon), summing to 67 min.", "r²SCAN DFPT permittivity and Born charges with their ground state (24 atoms, 40 k-points, further k-points of its own for the field's response): 2.9 min on 16 vCPUs (Intel Xeon).", "phono3py and FourPhonon, phonon Boltzmann transport with three-phonon scattering and randomly sampled four-phonon processes, after a fit of force constants to given forces (24 atoms, 325 three-phonon q-points): 6.5 min on 16 vCPUs (Intel Xeon).", "Together these used 20 vCPU-hours."]}}